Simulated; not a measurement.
{"formula": "Sr2LaFe2O7", "space_group": "I4/mmm", "property": "magnetic moments under pressure", "method": {"name": "r²SCAN+U (U = 2.5 eV on Fe), from cells of slightly less and more volume with the shape and atoms relaxed, at 0 K", "program": "dft", "known_error": "In our tests of r²SCAN on three strongly magnetic metals, the net moment's fall with pressure was within 12% of the measured one in two of them, but three times too small in YFe₂, and in 29 crystals whose d ln m/d ln V was 1 or more, another meta-GGA found no magnetic order in half, and typically differed by a factor of two in the rest."}, "notes": ["The remaining notes are on the crystal's structure and ground state.", "r²SCAN+U can choose the wrong magnetic order, or give one to a crystal that really has none."], "caution": "The crystal's structure or ground state is in some doubt; see the notes after the results.", "structure": {"cell": {"a": 3.88, "c": 20.297}, "sites": [["Sr", "4e", 0, 0, 0.1838], ["La", "2a", 0, 0, 0], ["Fe", "4e", 0, 0, 0.401], ["O", "2b", 0, 0, 0.5], ["O", "4e", 0, 0, 0.3053], ["O", "8g", 0, 0.5, 0.0915]], "relaxed_in": "r²SCAN+U (U = 2.5 eV on Fe)", "starting_structure": "a calculated one, made by putting other elements into a structure from the Materials Project or the Crystallography Open Database and relaxing it with the learned potential PET-OMat"}, "values": {"log_moment_slope_with_log_volume": 0.06, "hydrostatic_bulk_modulus_GPa": 150}, "ground_state": {"method": "r²SCAN+U", "program": "dft", "energy_above_hull_meV_per_atom": 7, "magnetic_order": "ferromagnetic", "kind_of_order_is_decided_in_this_method": false}, "notes_on_the_results": {"notes": ["With 2% less and more volume (steps of 0.02 in ln V), and the shape and atoms relaxed, in the same magnetic order, the pressure changes by +3.15 and −2.86 GPa, which is a bulk modulus of 150 GPa. Each 1% of volume changes a by 0.34% and c by 0.31%.", "The integral of the spin density's size, which is 0.76 μB per atom, changes by −0.12% when squeezed and by +0.13% when stretched, so d ln m/d ln V is 0.06. The net moment doesn't change.", "The remaining notes are on the crystal's structure and ground state.", "The magnetic order is undecided, since the lowest states are too close to rank with confidence.", "The Fe ions lie on a symmetry axis and, by a rough count from the net moment, may have their d level partly filled, and no run started from a Jahn–Teller distortion that alternates from ion to ion. So r²SCAN+U could have missed a gap that needs such a distortion, or an order of the orbitals or charges.", "The crystal comes out as a metal with its U, which suits insulators: a U favours moments, and an order of charges or orbitals that would open a gap can be missed."]}, "run_times": {"this_property": ["r²SCAN+U relaxation in a fixed cell, 5 runs (12 atoms, 675 k-points, spin-polarised): from 18 s (2 steps) to 36 s (4 steps) on 16 vCPUs (AMD EPYC), summing to 2.3 min."]}}